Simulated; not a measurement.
{"material": "AlN with Lu on 16.7% of the cation sites, as a (0001) film at -1% biaxial strain", "series": ["AlN with 8 X on cation sites, in a cell of 48 formula units, as a film at -1% strain: the element X changes", "AlN with n Lu on cation sites, in a cell of 48 formula units, as a film at -1% strain: the number n changes", "AlN with 8 Lu on cation sites, in a cell of 48 formula units, as a film: the strain changes"], "method": "Plane-wave PAW DFT in our DFT code, with static nuclei, in a neutral periodic cell of 48 formula units, Al40Lu8N48. Structures were searched with the learned potential PET-MAD, which also proposed the steps, and relaxed on r²SCAN+rVV10's forces at the k-point (¼, ¼, ¼). Values in r²SCAN, PBEsol and LDA are each relaxed again in that functional, on its own lattice, and HSE06's are single points on the r²SCAN+rVV10 structures. Energies, gaps and charges are taken on four k-points that include Γ, after a search for lower electronic states, which also tries spin in the main method, and in the others if the gap is narrow. A gap is between the last filled and the first empty level there, a defect's included. The smooth cutoff is centred at 570 eV, or 510 eV in HSE06. The film is a bulk cell with no surfaces, whose plane is held at this strain from the same composition's stress-free wurtzite phase (positive is tensile). Its height is free. The cations are in one fixed quasi-random arrangement. Coordinations are Hoppe's effective ones, with their weighted bond lengths. The layered structure is the wurtzite's own cell, relaxed with each column's mean buckling held at zero, so it needn't be a minimum. Two cells' levels are lined up by the mean electrostatic potential at their N atoms. There is no vibrational, surface or interface energy.", "known_errors": ["The checks against measurements give mean differences, for r²SCAN+rVV10 unless another method is named. Our marks were set beforehand. A value's is in brackets, and changes between compositions or stresses have to be within 50% of their size, with 80% going the right way.", "The lattice constant a, against AlScN and GaScN films: 0.8% off on 13 values (mark 1%); the changes are 31% off; 9 of 9 go the right way. This met our marks.", "The ratio c/a, against AlScN, AlBN, GaScN and ZnMgO films: 0.9% off on 20 values (mark 1.5%); the changes are 33% off; 12 of 12 go the right way. This met our marks.", "The HSE06 gap, against AlScN, AlBN, AlYN and ZnMgO films: 12% off on 13 values (mark 10%); the changes are 39% off; 7 of 8 go the right way. This missed our marks.", "The dopant's share past which rock salt is lower than wurtzite, against where it first appears in films: 33% off on 4 values (mark 25%). This missed our marks. It's 49% against 35 to 40% in AlScN, 37% against 58% in ZnMgO, and 19% against 30% in AlCrN.", "Other dopants weren't checked, nor the effects of vacancies or strain.", "VASP's r²SCAN+rVV10 differs by 1% on 7 energies (of 339 meV per formula unit on average).", "In undoped crystals, on 33 energies (of 350 meV per formula unit on average), the differences from the RPA are 3% for r²SCAN+rVV10, 5% for r²SCAN, 9% for PBEsol, 6% for LDA and 4% for HSE06.", "A doped cell's stress-free phases are searched twice, the second time harder. So a lower form may remain.", "Another quasi-random arrangement of the dopants changed 36 energies between phases by 5% on average, and 27 meV per formula unit at most."], "energy_over_the_wurtzite_phase_meV_per_formula_unit": {"layered hexagonal (held flat)": {"r²SCAN+rVV10": 456.0, "r²SCAN": 459.3, "PBEsol": 413.8, "LDA": 422.9, "HSE06": 460.1, "methods_agree_on_the_sign": "yes"}}, "lowest_of_these": {"r²SCAN+rVV10": "wurtzite", "r²SCAN": "wurtzite", "PBEsol": "wurtzite", "LDA": "wurtzite", "HSE06": "wurtzite"}, "changes": {"from": "AlN with Lu on 16.7% of the cation sites, as a (0001) film at 0% biaxial strain", "the layered hexagonal (held flat) phase's energy over the wurtzite phase's, in meV per formula unit": {"r²SCAN+rVV10": 74.6, "r²SCAN": 72.6, "PBEsol": 73.6, "LDA": 77.1, "HSE06": 72.7, "methods_agree_on_the_sign": "yes"}, "the wurtzite phase's gap, in eV": {"r²SCAN+rVV10": 0.07, "r²SCAN": 0.06, "PBEsol": 0.06, "LDA": 0.06, "HSE06": 0.06, "methods_agree_on_the_sign": "yes"}, "the wurtzite phase's last filled and first empty levels, in eV": {"HSE06": [-0.01, 0.06]}}, "phases": {"wurtzite": {"search": "PET-MAD relaxed 17 starts, of which 17 kept this phase, and r²SCAN+rVV10 refined 1.", "r²SCAN+rVV10": {"a_A": 3.175, "c_A": 5.088, "c_over_a": 1.603, "mean_u": 0.3827, "least_and_most_buckling_of_a_column_A": [0.31, 0.69], "volume_per_cation_site_A3": 22.21, "by_element": {"Al": {"coordination": 4.0, "bond_A": 1.896, "bader_charge_e": 2.49}, "Lu": {"coordination": 4.0, "bond_A": 2.14, "bader_charge_e": 1.93}, "N": {"coordination": 3.8, "bond_A": 1.914, "bader_charge_e": -2.4}}, "mean_stress_in_the_plane_GPa": -3.9}, "r²SCAN": {"a_A": 3.179, "c_A": 5.097}, "PBEsol": {"a_A": 3.182, "c_A": 5.093}, "LDA": {"a_A": 3.157, "c_A": 5.049}, "gap_eV": {"r²SCAN+rVV10": 4.22, "r²SCAN": 4.23, "PBEsol": 3.57, "LDA": 3.81, "HSE06": 4.98}}, "layered hexagonal (held flat)": {"r²SCAN+rVV10": {"a_A": 3.175, "c_A": 4.628, "c_over_a": 1.458, "mean_u": 0.5, "least_and_most_buckling_of_a_column_A": [0.0, 0.0], "volume_per_cation_site_A3": 20.2, "by_element": {"Al": {"coordination": 3.3, "bond_A": 1.81, "bader_charge_e": 2.52}, "Lu": {"coordination": 4.3, "bond_A": 2.1, "bader_charge_e": 1.9}, "N": {"coordination": 3.1, "bond_A": 1.829, "bader_charge_e": -2.41}}, "mean_stress_in_the_plane_GPa": -34.8}, "r²SCAN": {"a_A": 3.179, "c_A": 4.657}, "PBEsol": {"a_A": 3.182, "c_A": 4.605}, "LDA": {"a_A": 3.157, "c_A": 4.546}, "gap_eV": {"r²SCAN+rVV10": 2.66, "r²SCAN": 2.73, "PBEsol": 2.13, "LDA": 2.05, "HSE06": 3.41}, "last_filled_and_first_empty_levels'_shifts_from_the_wurtzite_phase_eV": {"HSE06": [1.41, -0.16]}}}, "r²SCAN+rVV10_structure_of_the_wurtzite_phase": {"cell_A": [[9.525, 0.0, 0.0], [0.0, 10.998, 0.0], [0.0, 0.0, 10.177]], "fractional_positions": {"Al": "0.0023 0.0006 0.9996; 0.1631 0.2473 0.9983; 0.9980 0.1624 0.2482; 0.1613 0.4089 0.2467; 0.9936 0.0002 0.5002; 0.1568 0.2506 0.4982; 0.9975 0.1661 0.7494; 0.1610 0.4099 0.7532; 0.0071 0.5035 0.9955; 0.1586 0.7547 0.0032; 0.0032 0.6736 0.2493; 0.1581 0.9236 0.2471; 0.9950 0.4999 0.5068; 0.1549 0.7564 0.5007; 0.9962 0.6679 0.7497; 0.1575 0.9210 0.7540; 0.3287 0.9992 0.0012; 0.4992 0.2508 0.0051; 0.3295 0.1729 0.2452; 0.5069 0.4029 0.2496; 0.5056 0.2448 0.4945; 0.3292 0.1603 0.7529; 0.3298 0.4908 0.0131; 0.4988 0.7523 0.9985; 0.5036 0.9255 0.2535; 0.5087 0.7544 0.5086; 0.4999 0.9194 0.7504; 0.8340 0.2515 0.9944; 0.6704 0.1614 0.2550; 0.6743 0.9977 0.5019; 0.8337 0.2492 0.5056; 0.6683 0.1641 0.7443; 0.8395 0.4181 0.7528; 0.6656 0.5000 0.9980; 0.8428 0.7500 0.9963; 0.8398 0.9193 0.2541; 0.6757 0.5001 0.5103; 0.8354 0.7494 0.5064; 0.6751 0.6719 0.7522; 0.8400 0.9151 0.7470", "Lu": "0.3306 0.0035 0.4932; 0.5039 0.4044 0.7498; 0.3291 0.6715 0.2381; 0.3299 0.4938 0.4826; 0.3272 0.6711 0.7532; 0.6689 0.0016 0.9952; 0.8423 0.4137 0.2482; 0.6696 0.6725 0.2489", "N": "0.9979 0.0038 0.1869; 0.1591 0.2464 0.1852; 0.9950 0.1638 0.4390; 0.1359 0.4071 0.4303; 0.9979 0.0047 0.6878; 0.1635 0.2456 0.6897; 0.9985 0.1655 0.9368; 0.1667 0.4120 0.9415; 0.0231 0.5149 0.1795; 0.1486 0.7672 0.1849; 0.9968 0.6635 0.4398; 0.1439 0.9136 0.4312; 0.0029 0.5007 0.6953; 0.1434 0.7634 0.6859; 0.0036 0.6656 0.9353; 0.1650 0.9183 0.9422; 0.3310 0.0047 0.1974; 0.5046 0.2394 0.1914; 0.3292 0.1916 0.4297; 0.5278 0.4067 0.4397; 0.3271 0.9955 0.7044; 0.4964 0.2214 0.6777; 0.3328 0.1670 0.9433; 0.4958 0.4165 0.9589; 0.3351 0.4744 0.2045; 0.5019 0.7751 0.1778; 0.3325 0.6892 0.4575; 0.5196 0.9119 0.4387; 0.3173 0.4886 0.6904; 0.5180 0.7589 0.6929; 0.3284 0.6611 0.9736; 0.4816 0.9104 0.9337; 0.6719 0.9995 0.2065; 0.8324 0.2310 0.1804; 0.6726 0.1628 0.4432; 0.8341 0.4149 0.4604; 0.6719 0.9980 0.6960; 0.8334 0.2512 0.6931; 0.6638 0.1878 0.9282; 0.8381 0.4197 0.9449; 0.6542 0.4919 0.1802; 0.8517 0.7615 0.1820; 0.6695 0.6646 0.4602; 0.8349 0.9129 0.4437; 0.6840 0.5090 0.6965; 0.8367 0.7517 0.6922; 0.6690 0.6691 0.9444; 0.8533 0.9089 0.9312"}}, "run_times": ["one phase's search with PET-MAD, and its r²SCAN+rVV10 relaxations in our DFT code (96 atoms): 242 s on 4 vCPUs (AMD EPYC).", "one phase's search with PET-MAD, and its r²SCAN+rVV10 relaxations in our DFT code (96 atoms): 133 s on 8 vCPUs (AMD EPYC).", "one phase's r²SCAN+rVV10 relaxations in our DFT code as a clamped film, with starts and steps from PET-MAD (96 atoms): 207 s on 8 vCPUs (Intel Xeon).", "one route's r²SCAN+rVV10 relaxations and elastic bands in our DFT code, with starts and steps from PET-MAD (96 atoms): 1,091 s on 8 vCPUs (Intel Xeon).", "r²SCAN+rVV10 single points in our DFT code, with a search for lower electronic states and Bader charges (96 atoms): 312 s on 8 vCPUs (AMD EPYC 9755).", "the phases, bands and saddle relaxed again in r²SCAN, in our DFT code, with steps from PET-MAD (96 atoms): 1,360 s on 8 vCPUs (Intel Xeon).", "r²SCAN single points in our DFT code, with a search for lower electronic states (96 atoms): 64 s on 8 vCPUs (AMD EPYC 9755).", "the phases, bands and saddle relaxed again in PBEsol, in our DFT code, with steps from PET-MAD (96 atoms): 354 s on 8 vCPUs (Intel Xeon).", "PBEsol single points in our DFT code, with a search for lower electronic states (96 atoms): 80 s on 8 vCPUs (Intel Xeon).", "the phases, bands and saddle relaxed again in LDA, in our DFT code, with steps from PET-MAD (96 atoms): 1,126 s on 8 vCPUs (Intel Xeon).", "LDA single points in our DFT code, with a search for lower electronic states (96 atoms): 69 s on 8 vCPUs (Intel Xeon).", "HSE06 single points in our DFT code, with a search for lower electronic states (96 atoms): 26 s on one H100."]}